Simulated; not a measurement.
{"formula": "Na3PoF", "space_group": "Pm-3m", "property": "refractive index and optical absorption", "method": {"name": "r²SCAN with spin–orbit coupling, by independent particles, with the shift that would give HSE06's gap without the coupling, and without excitons, local fields or phonons", "program": "dft", "known_error": "In our tests it missed 15 measured gaps of compounds of Tl, Pb or Bi by 0.4 eV on average, mostly too low, and eight refractive indices were 4% too high."}, "notes": ["Each transition is smeared by 0.1 eV, which limits how well an onset is placed.", "The remaining notes are on the crystal's structure and ground state.", "Nearly all the compounds of Po from which the hull is built are copies of like elements' compounds, so a missing competing phase is likelier than usual.", "Without spin–orbit coupling, the gap in r²SCAN of a compound of Pb, Bi or Po can be far wider than the real one, as it is in PbTe and Bi₂Te₃.", "With spin–orbit coupling a gap in r²SCAN is usually too narrow, so it needn't be nearer the real one than the gap without."], "caution": "Some of these results are doubtful; see the notes after them.", "structure": {"cell": {"a": 4.747}, "sites": [["Na", "3c", 0, 0.5, 0.5], ["Po", "1a", 0, 0, 0], ["F", "1b", 0.5, 0.5, 0.5]], "relaxed_in": "r²SCAN", "starting_structure": "a guess, made by putting other elements into another crystal's structure, with its cell estimated from like compounds, by learned potentials and a fit to DFT's volumes"}, "values": {"refractive_index_at_long_wavelengths": 2.17, "electronic_permittivity": 4.69, "refractive_index_at_589_nm": 2.45, "abbe_number": null, "onset_of_direct_absorption_at_1_per_μm_eV": 1.96, "onset_above_band_gap_eV": 0.19, "onset_of_direct_absorption_at_10_per_μm_eV": 2.99, "direct_absorption_at_589_nm_per_μm": 2.5, "efficiency_of_an_ideal_solar_cell_0.5_μm_thick_by_direct_absorption_percent": 20.5}, "ground_state": {"method": "r²SCAN", "program": "dft", "energy_above_hull_meV_per_atom": 4, "magnetic_order": "none"}, "notes_on_the_results": {"notes": ["Every transition is moved up by 0.13 eV, which without the coupling would make the least direct gap 2.53 eV, as in HSE06. The coupling narrows r²SCAN's least direct gap by 0.61 eV, to 1.79 eV, which the shift makes 1.93 eV. It narrows r²SCAN's band gap by 0.42 eV, and the same change turns the 2.19 eV in HSE06 into 1.77 eV.", "Up to 9 eV, the mean ε₂, smoothed by 0.1 eV, has peaks of 6.7 at 4.7 eV and 5.7 at 6.3 eV.", "Light of 589 nm lies above the direct gap, so the index there is the real part of a complex one, which we haven't tested and which can change fast with the wavelength. The index rises by 0.0790 from 656 to 486 nm, for an Abbe number of 18.4, which doesn't count, since the crystal absorbs at or near those wavelengths.", "Sunlight (AM1.5G) offers 20.4 mA/cm² above the band gap of 1.77 eV, of which a film 500 nm thick on a mirror, with no reflection at its front, absorbs 15.2 by direct transitions. With only the radiative loss of a perfect absorber with that gap, a film's efficiency would be 20.5%.", "Without the coupling, by the same functional and shift, absorption would reach 1 per μm at 2.54 eV, which is 0.35 eV above its band gap of 2.19 eV; the index at 589 nm would be 2.30; a film's efficiency would be 9.4%."]}, "run_times": {"this_property": ["r²SCAN single point (5 atoms, 5×5×5 k-mesh): 2 s on 4 vCPUs (Intel Xeon).", "HSE06 single point with band energies (5 atoms, 5×5×5 k-mesh, bands at 2 k-points): 13 s on 16 vCPUs (Intel Xeon).", "r²SCAN+SOC single point with band energies (5 atoms, 5×5×5 k-mesh, with a search for the band edges over many further k-points): 15 s on 16 vCPUs (Intel Xeon).", "r²SCAN+SOC single point with independent-particle optics (5 atoms, 128 k-points, 27,648-point k-mesh for the optics, 42 empty bands): 7.2 min on 16 vCPUs (Intel Xeon).", "r²SCAN single point with independent-particle optics (5 atoms, 128 k-points, 27,648-point k-mesh for the optics, 21 empty bands): 40 s on 16 vCPUs (Intel Xeon).", "r²SCAN single point with independent-particle optics (5 atoms, 256 k-points, 21 empty bands, k·p interpolation between the k-points): 26 s on 4 vCPUs (Intel Xeon).", "Together these used 2.3 vCPU-hours."]}}